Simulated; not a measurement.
{"material": "Fm-3m NiSi₂(110) on I4/m Nb₅Te₄(110)", "family": "joints between two conductors", "design": {"substrate": "Nb5Te4", "film": "NiSi2", "fit": 1}, "method": "One abrupt interface between two stoichiometric slabs in vacuum, at 0 K, with the film strained to the substrate. Indices are on the axes of each space group's standard setting. Each crystal was relaxed beforehand in r²SCAN+rVV10 in VASP. The learned potential PET-MAD ranked its faces and endings, and with D3 chose the arrangement, and but for magnetic metals and some other magnets set the film's thinning and inner displacements and each slab's far face, which DFT holds as they are. r²SCAN+rVV10 in our DFT code (PAW, 480 eV, dipole correction) relaxed up to 6 Å on each side of the interface, and the same atoms of each slab alone, for up to three pairs of endings. The values are those of the pair with the highest work of separation less the cost of its two cuts, which is the potential's less what the bare slabs gain in DFT.", "check_against_measurements": {"summary": "The works were compared with published values for 30 pairs. The 6 pairs of solid elements, whose values rest on estimated surface energies, were 0.27 J/m² off (root mean square), but the 24 of a metal on a carbide, nitride or boride, mostly measured as liquid drops and then raised by 28% (the median by which the solid metals' calculated surface energies exceed their liquids' measured surface tensions), were 1.3 J/m² too high on average, and their differences hardly beat predicting none (1.15 against 1.26 J/m²). The work functions of 41 faces, nearly all of elements, were 0.31 eV off, and 0.11 eV too low on average. Works between other compounds, and the distance, are unchecked. About a fifth of the library was added after this comparison: most of its magnets, ordered alloys and semimetals, every crystal of over 24 atoms, and those with Pr, Nd or a noble gas.", "properties": {"work of separation": {"bar": "missed, with an error in a change of 1.18 J/m², against a bar of 0.45 and 1.44 for predicting no change", "least_change_taken_as_resolved": "1.45 J/m²"}, "contact potential": {"bar": "missed, with an error in a change of 0.41 eV, against a bar of 0.30 and 0.82 for predicting no change", "least_change_taken_as_resolved": "0.45 eV"}}}, "warnings": ["Nothing tests how far the two crystals would react in time, or whether this interface could be grown. Other faces, endings or oxygen contents can give very different values."], "substrate": {"formula": "Nb5Te4", "space_group": "I4/m", "lattice_lengths_A": [10.336, 10.336, 3.685], "face": "(110)", "cells_in_the_ending": 1, "outer_planes_before_relaxing": "NbTe, Te at 0.9 Å, Nb at 2.0 Å, Nb at 2.5 Å", "on_the_relaxed_bare_face": "each element's outermost atom lies at a depth of 0.0 Å for Te and 0.7 Å for Nb", "bare_work_function_eV": 3.89}, "film": {"formula": "NiSi2", "space_group": "Fm-3m", "lattice_lengths_A": [5.375, 5.375, 5.375], "face": "(110)", "cells_in_the_ending": 1, "outer_planes_before_relaxing": "NiSi₂, NiSi₂ at 1.9 Å", "on_the_relaxed_bare_face": "each element's outermost atom lies at a depth of 0.0 Å for Si and 0.1 Å for Ni", "note": "The lattice lengths are the unstrained crystal's, and the bare levels the strained film's.", "bare_work_function_eV": 4.69}, "fit": "4 cells of NiSi₂(110) on 3 of Nb₅Te₄(110), with [1-11] along [1-13], in 80.8 Å² and 138 atoms; the film is strained by +2.8% and −3.8% in the plane and +0.4% along its normal", "values": {"work_of_separation_J_per_m2": 1.1, "shortest_distance_across_A": 2.54, "contact_potential_eV": 0.8}, "standard_errors": {}, "definitions": {"work_of_separation_J_per_m2": "The energy to part the interface into two relaxed slabs, with the film still strained.", "shortest_distance_across_A": "The shortest distance between an atom of the substrate and one of the film.", "contact_potential_eV": "The film's work function less the substrate's, on the bare faces that join."}, "search": ["the learned potential PET-MAD, with D3's dispersion, relaxed 32 placings, and has a work of separation of 1.30 J/m² for this one", "Nb₅Te₄ ends, before relaxing and in one cell of its face, in NbTe, Te at 0.9 Å, Nb at 2.0 Å, Nb at 2.5 Å", "NiSi₂ ends, before relaxing and in one cell of its face, in NiSi₂, NiSi₂ at 1.9 Å"], "other_endings": [], "bonding": "shortest distance across 2.54 Å (Ni–Te, the film's atom first); contacts within 1.17 times their covalent radii and 0.7 Å of both atoms' shortest: Ni–Te 1.2 per nm² at 2.54 Å, Si–Nb 7.4 per nm² at 2.64–3.07 Å, Si–Te 2.5 per nm² at 2.87 Å, Ni–Nb 2.5 per nm² at 3.00–3.01 Å", "structure": {"cell_A": [[5.527, 7.309, 0.0], [-5.527, 7.309, 0.0], [0.0, 0.0, 40.32]], "symbols": "Te Nb Te Nb Nb Nb Te Nb Te Te Nb Te Nb Nb Nb Te Nb Te Te Nb Te Nb Nb Nb Te Nb Te Te Nb Te Nb Nb Nb Te Nb Te Te Nb Te Nb Nb Nb Te Nb Te Te Nb Te Nb Nb Nb Te Nb Te Ni Si Si Ni Si Si Ni Si Si Ni Si Si Ni Si Si Ni Si Si Ni Si Si Ni Si Si Ni Si Si Ni Si Si Ni Si Si Ni Si Si Ni Si Si Ni Si Si Ni Si Si Ni Si Si Ni Si Si Ni Si Si Ni Si Si Ni Si Si Ni Si Si Ni Si Si Ni Si Si Ni Si Si Ni Si Si Ni Si Si Ni Si Si Ni Si Si", "substrate_atoms": 54, "positions_from_the_learned_potential_A": [[-0.0, 8.97, 7.12], [-0.0, 14.24, 7.82], [1.84, 12.12, 7.88], [1.84, 9.66, 9.24], [-0.0, 7.41, 9.76], [0.0, 12.41, 10.1], [0.0, 9.9, 11.4], [1.84, 7.81, 11.9], [-3.68, 5.67, 12.18], [1.84, 8.95, 14.44], [-3.68, 6.81, 14.72], [0.0, 12.04, 15.23], [0.01, 9.5, 16.49], [-1.84, 7.29, 16.89], [-3.65, 5.02, 17.33], [1.91, 9.81, 18.65], [0.28, 7.67, 19.22], [-0.04, 12.76, 19.36], [-3.68, 8.97, 7.12], [1.84, 6.93, 7.82], [-1.84, 12.12, 7.88], [-1.84, 9.66, 9.24], [-3.68, 7.41, 9.76], [1.84, 5.1, 10.1], [1.84, 2.59, 11.4], [-1.84, 7.81, 11.9], [3.68, 5.67, 12.18], [-1.84, 8.95, 14.44], [3.68, 6.81, 14.72], [1.84, 4.73, 15.22], [-3.69, 9.5, 16.49], [5.46, 7.26, 16.93], [3.68, 4.88, 17.35], [-1.84, 9.64, 18.69], [-3.96, 7.67, 19.22], [1.88, 5.44, 19.36], [3.68, 8.97, 7.12], [-1.84, 6.93, 7.82], [-0.0, 4.81, 7.88], [-0.0, 2.36, 9.24], [3.68, 7.41, 9.76], [-1.84, 5.1, 10.1], [-1.84, 2.59, 11.4], [-0.0, 0.5, 11.9], [-0.0, 5.67, 12.18], [-0.0, 1.64, 14.44], [0.0, 6.81, 14.72], [-1.84, 4.74, 15.19], [3.69, 9.53, 16.46], [1.9, 7.26, 16.93], [-0.02, 5.01, 17.33], [-0.06, 2.5, 18.65], [3.68, 7.68, 19.46], [-1.84, 5.73, 19.34], [-1.85, 5.78, 33.09], [-0.34, 3.95, 33.2], [2.17, 3.95, 33.2], [0.92, 3.95, 31.14], [2.32, 5.77, 31.3], [-0.49, 5.77, 31.3], [-1.85, 5.77, 29.34], [-0.45, 3.94, 29.34], [2.28, 3.94, 29.34], [0.92, 3.94, 27.46], [2.33, 5.77, 27.46], [-0.5, 5.77, 27.46], [-1.85, 5.78, 25.56], [-0.45, 3.94, 25.6], [2.31, 3.95, 25.6], [0.95, 3.93, 23.82], [2.34, 5.78, 23.63], [-0.46, 5.75, 23.65], [-1.85, 5.66, 21.89], [-0.31, 3.88, 21.82], [2.18, 3.97, 21.81], [3.68, 9.43, 33.09], [5.19, 7.6, 33.2], [-3.36, 7.6, 33.2], [-4.61, 7.6, 31.14], [-3.2, 9.43, 31.3], [-0.49, 2.12, 31.3], [3.68, 9.42, 29.34], [5.08, 7.6, 29.34], [-3.24, 7.6, 29.34], [-4.61, 7.59, 27.46], [-3.19, 9.42, 27.46], [-0.5, 2.11, 27.46], [3.68, 9.41, 25.58], [5.1, 7.6, 25.55], [-3.27, 7.59, 25.56], [-4.61, 7.61, 23.66], [-3.18, 9.43, 23.64], [-0.5, 2.13, 23.65], [3.68, 9.46, 21.84], [5.22, 7.72, 21.61], [-3.24, 7.61, 21.75], [3.68, 5.78, 33.09], [-0.34, 11.26, 33.2], [2.17, 11.26, 33.2], [0.92, 11.25, 31.14], [-3.2, 5.77, 31.3], [-0.49, 13.08, 31.3], [3.68, 5.77, 29.34], [-0.45, 11.25, 29.34], [2.28, 11.25, 29.34], [0.92, 11.25, 27.46], [-3.19, 5.77, 27.46], [-0.5, 13.08, 27.46], [3.68, 5.79, 25.58], [-0.47, 11.26, 25.6], [2.29, 11.25, 25.59], [0.88, 11.24, 23.82], [-3.23, 5.75, 23.65], [-0.51, 13.09, 23.63], [3.68, 5.89, 21.85], [-0.35, 11.28, 21.81], [2.14, 11.19, 21.82], [-1.85, 9.43, 33.09], [-0.34, 7.6, 33.2], [2.17, 7.6, 33.2], [0.92, 7.6, 31.14], [2.32, 9.43, 31.3], [-0.49, 9.43, 31.3], [-1.85, 9.42, 29.34], [-0.45, 7.6, 29.34], [2.28, 7.6, 29.34], [0.92, 7.59, 27.46], [2.33, 9.42, 27.46], [-0.5, 9.42, 27.46], [-1.84, 9.4, 25.57], [-0.42, 7.59, 25.56], [2.26, 7.6, 25.55], [0.92, 7.61, 23.66], [2.33, 9.44, 23.65], [-0.52, 9.43, 23.64], [-1.85, 9.49, 21.78], [-0.46, 7.61, 21.75], [2.13, 7.72, 21.61]], "relaxed_positions_A": [[-0.0, 8.97, 7.12], [-0.0, 14.24, 7.82], [1.84, 12.12, 7.88], [1.84, 9.66, 9.24], [0.0, 7.41, 9.76], [0.0, 12.41, 10.1], [0.0, 9.9, 11.4], [1.84, 7.81, 11.9], [-3.68, 5.67, 12.18], [1.84, 8.95, 14.44], [-3.68, 6.81, 14.72], [0.0, 12.04, 15.26], [0.01, 9.52, 16.5], [-1.84, 7.27, 16.9], [-3.67, 5.01, 17.37], [1.9, 9.81, 18.66], [0.26, 7.67, 19.23], [-0.05, 12.78, 19.39], [-3.68, 8.97, 7.12], [1.84, 6.93, 7.82], [-1.84, 12.12, 7.88], [-1.84, 9.66, 9.24], [-3.68, 7.41, 9.76], [1.84, 5.1, 10.1], [1.84, 2.59, 11.4], [-1.84, 7.81, 11.9], [3.68, 5.67, 12.18], [-1.84, 8.95, 14.44], [3.68, 6.81, 14.72], [1.84, 4.73, 15.26], [-3.7, 9.52, 16.5], [5.49, 7.25, 16.94], [3.68, 4.9, 17.37], [-1.84, 9.64, 18.68], [-3.94, 7.67, 19.23], [1.89, 5.47, 19.4], [3.68, 8.97, 7.12], [-1.84, 6.93, 7.82], [-0.0, 4.81, 7.88], [-0.0, 2.36, 9.24], [3.68, 7.41, 9.76], [-1.84, 5.1, 10.1], [-1.84, 2.59, 11.4], [0.0, 0.5, 11.9], [0.0, 5.67, 12.18], [0.0, 1.64, 14.44], [0.0, 6.81, 14.72], [-1.84, 4.73, 15.25], [3.68, 9.53, 16.48], [1.88, 7.25, 16.94], [-0.02, 5.01, 17.37], [-0.06, 2.5, 18.66], [3.68, 7.66, 19.43], [-1.84, 5.74, 19.36], [-1.85, 5.78, 33.16], [-0.34, 3.95, 33.26], [2.16, 3.96, 33.27], [0.91, 3.95, 31.21], [2.32, 5.78, 31.37], [-0.49, 5.78, 31.37], [-1.85, 5.77, 29.41], [-0.45, 3.95, 29.41], [2.28, 3.95, 29.41], [0.92, 3.94, 27.53], [2.33, 5.77, 27.53], [-0.5, 5.77, 27.53], [-1.85, 5.79, 25.6], [-0.43, 3.95, 25.64], [2.29, 3.96, 25.65], [0.95, 3.95, 23.85], [2.36, 5.8, 23.65], [-0.47, 5.77, 23.68], [-1.85, 5.72, 21.91], [-0.31, 3.92, 21.85], [2.18, 3.97, 21.82], [3.68, 9.44, 33.16], [5.19, 7.61, 33.26], [-3.36, 7.61, 33.27], [-4.61, 7.61, 31.21], [-3.2, 9.43, 31.37], [-0.49, 2.12, 31.37], [3.68, 9.43, 29.41], [5.08, 7.6, 29.41], [-3.25, 7.6, 29.41], [-4.61, 7.6, 27.53], [-3.19, 9.43, 27.53], [-0.5, 2.12, 27.53], [3.68, 9.43, 25.63], [5.11, 7.61, 25.59], [-3.28, 7.6, 25.6], [-4.62, 7.62, 23.7], [-3.17, 9.43, 23.66], [-0.52, 2.14, 23.67], [3.68, 9.48, 21.82], [5.2, 7.72, 21.63], [-3.26, 7.63, 21.78], [3.68, 5.78, 33.16], [-0.34, 11.26, 33.26], [2.16, 11.26, 33.27], [0.91, 11.26, 31.21], [-3.2, 5.78, 31.37], [-0.49, 13.09, 31.37], [3.68, 5.77, 29.41], [-0.45, 11.26, 29.41], [2.28, 11.26, 29.41], [0.92, 11.25, 27.53], [-3.19, 5.77, 27.53], [-0.5, 13.08, 27.53], [3.68, 5.8, 25.64], [-0.46, 11.26, 25.65], [2.27, 11.26, 25.64], [0.88, 11.25, 23.85], [-3.23, 5.77, 23.68], [-0.52, 13.11, 23.65], [3.68, 5.88, 21.85], [-0.35, 11.28, 21.82], [2.15, 11.22, 21.85], [-1.85, 9.44, 33.16], [-0.34, 7.61, 33.26], [2.16, 7.61, 33.27], [0.91, 7.61, 31.21], [2.32, 9.43, 31.37], [-0.49, 9.43, 31.37], [-1.85, 9.43, 29.41], [-0.45, 7.6, 29.41], [2.28, 7.6, 29.41], [0.92, 7.6, 27.53], [2.33, 9.43, 27.53], [-0.5, 9.43, 27.53], [-1.85, 9.41, 25.62], [-0.41, 7.6, 25.6], [2.25, 7.61, 25.59], [0.93, 7.62, 23.7], [2.36, 9.45, 23.67], [-0.52, 9.43, 23.65], [-1.85, 9.49, 21.77], [-0.43, 7.63, 21.78], [2.16, 7.72, 21.63]], "largest_force_eV_per_A": 0.021}, "run_times": ["structure search with the learned potential PET-MAD and D3 (138 atoms): 201 s on 16 vCPUs (AMD EPYC).", "r²SCAN+rVV10 relaxation of a slab in our DFT code, 3 runs (54 to 138 atoms): 98 to 277 s each on 16 vCPUs (AMD EPYC, Intel Xeon).", "r²SCAN+rVV10 single point of a slab in our DFT code, 3 runs (54 to 138 atoms): 44 to 253 s each on 16 vCPUs (AMD EPYC)."]}